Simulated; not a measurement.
{"formula": "SrAgZnGe2", "space_group": "I-4m2", "property": "plasma frequency and Fermi velocity", "method": {"name": "r²SCAN", "program": "The DFT code and BoltzTraP2 26.3.1", "known_error": "In our tests on 28 metals, its plasma frequencies missed the measured ones by 13% in the median and were mostly too high, most of all in the magnets Fe and FeSn, at 1.7 and 2.6 times the measured."}, "notes": ["BoltzTraP2 interpolated the bands from 180 irreducible k-points. The sums over the Fermi surface are at 300 K, without spin–orbit coupling. The plasma frequency is Drude's, unscreened. All electrons are taken to have one mean free path λ, which isn't calculated. Correlations that make electrons heavier are left out."], "structure": {"cell": {"a": 4.377, "c": 10.887}, "sites": [["Sr", "2a", 0, 0, 0], ["Ag", "2c", 0, 0.5, 0.25], ["Zn", "2d", 0, 0.5, 0.75], ["Ge", "4e", 0, 0, 0.3852]], "relaxed_in": "r²SCAN", "starting_structure": "a calculated one from the Open Quantum Materials Database"}, "values": {"plasma_frequency_eV": 4.64, "rms_fermi_velocity_1e5_m_per_s": 8.91, "resistivity_times_mean_free_path_1e-16_ohm_m2": 20.8, "lowest_plasma_frequency_eV": 4.32, "highest_plasma_frequency_eV": 4.79, "resistivity_times_mean_free_path_along_best_axis_1e-16_ohm_m2": 20.0, "resistivity_times_mean_free_path_along_worst_axis_1e-16_ohm_m2": 22.8}, "ground_state": {"method": "r²SCAN", "program": "dft", "energy_above_hull_meV_per_atom": 0, "magnetic_order": "none"}, "notes_on_the_results": {"notes": ["The plasma frequency is 4.79 eV in the ab plane and 4.32 along c, with a root mean square of 4.64. On their own k-mesh, these sums have 0.22 states per eV and atom at the Fermi level.", "The resistivity times λ is 20.0 × 10⁻¹⁶ Ω m² in the ab plane and 22.8 along c, with a harmonic mean of 20.8."]}, "run_times": {"this_property": ["r²SCAN single point with band energies, 3 runs (5 atoms, 512 k-points): from 15 s (bands at 89 k-points) to 34 s (bands at 320 k-points) on 4 vCPUs (AMD EPYC), summing to 68 s.", "BoltzTraP2, band interpolation and Boltzmann transport, 2 runs (5 atoms, 2 bands): 7 s (180 irreducible k-points) and 9 s (89 irreducible k-points) on 4 vCPUs (Intel Xeon).", "Together these used 5.6 vCPU-minutes."]}}